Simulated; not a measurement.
{"molecule": "Co(allyl)(CO)3", "what": "The cross section and rate for the ionisation of (allyl)tricarbonylcobalt by electrons, with its polarisability, in the gas", "formula": "C6H5CoO3", "ligands": {"allyl": "allyl", "CO": "carbonyl"}, "about": "Each species is calculated as one molecule in vacuum, in its lowest form found. Molecules are chosen to fill series, and some have never been made.", "series": ["The ions of M(allyl)(CO)3, in the gas", "The ions of Co(CO)3X, in the gas", "The ions of Co(allyl)(CO)ₙ, in the gas"], "method": {"structure": "The lowest form found of the neutral, a singlet, from starts that the learned potential OrbMol-v2 proposed. It was relaxed in ωB97X-D3(BJ), in PySCF.", "cross_section": "The binary-encounter-Bethe (BEB) model of Kim and Rudd (Phys. Rev. A 50, 3954), a formula with no fitted constant, on the binding and kinetic energies of Hartree–Fock orbitals from PySCF 2.15.1. Those are in def2-TZVP. The level with the largest share (86%) of the orbital that ωB97X-D3(BJ)'s ion lacks is moved to ωB97M-V's vertical ionisation energy, as is any that lies above that, and the others keep Hartree–Fock's energies, which are often too deep. The rates depend strongly on those levels, so they're rougher than the peak. It's the total over all the ions that a collision gives, but leaves out excitation followed by autoionisation. Orbitals of like energies are listed together. Atoms beyond Ne have that basis uncontracted, and SBKJC core potentials, after Huo and Kim (Chem. Phys. Lett. 319, 576). Ionisation from those cores is left out.", "on_G₀W₀'s_levels": "The same sum, on ωB97X-D3(BJ)'s orbitals in that basis, with their binding energies from PySCF's G₀W₀ (density-fitted, by analytic continuation), and with no level moved. Each estimates a band of the photoelectron spectrum, without spin–orbit coupling, though beyond about 20 eV a real band often breaks up into satellites. Levels that DFT puts deeper than 40 eV only keep DFT's energies, and are marked so. A level's make-up is Löwdin's, in the free atoms' orbitals.", "dipole_and_polarisability": "ωB97M-V without its VV10 term, in PySCF, with all electrons in x2c-TZVPPall and diffuse functions. The polarisability is the electronic part alone, from the dipole in small static fields."}, "checks_against_measurements": ["On 1 measured peak cross section of a transition metal's compound, BEB on Hartree–Fock's levels is off by 0.30 Å² (2.0%), but that is too few to judge. BEB on G₀W₀'s levels is off by 9.7%.", "The rates, and the cross sections away from the peak, aren't checked.", "On 23 measured first photoelectron bands of transition metals' compounds (mostly closed shells), G₀W₀ is off by a mean of 0.25 eV (2.6%) and at most 0.7 eV, which passes the limit of 5% that was set beforehand. Their deeper levels aren't checked.", "On 16 measured polarisabilities (of hydrides, halides, three metallocenes and OsO4), ωB97M-V is off by a mean of 0.31 Å³ (3.6%), which passes the limit of 6% that was set beforehand, as do its trends. It had no case like this one, so this counts as unchecked."], "doubts": ["Some of these results are doubtful; see the notes after them."], "vertical_ionisation_energy_eV": {"ωB97M-V": 7.48, "PBE0-D3(BJ)": 7.6, "r²SCAN-D4": 7.91, "B2GP-PLYP-D3(BJ)": 9.09}, "Hartree–Fock_orbitals_[binding_eV,kinetic_eV,electrons]": [[8.8, 46.4, 2], [9.7, 133.7, 2, "moved to the ionisation energy"], [11.1, 97.2, 2], [12.4, 94.1, 2], [12.8, 170.8, 2], [14.1, 36.4, 2], [14.4, 178.9, 2], [14.9, 53.6, 2], [15.9, 37.1, 2], [17.0, 60.7, 2], [17.4, 48.9, 2], [17.6, 55.7, 6], [17.7, 59.1, 4], [17.9, 54.3, 2], [18.3, 54.5, 2], [19.1, 49.9, 2], [20.8, 35.4, 2], [22.0, 71.2, 4], [22.6, 62.2, 2], [24.7, 37.9, 2], [29.5, 39.5, 2], [41.3, 77.7, 6], [80.4, 114.8, 6], [123.6, 60.6, 2], [307.7, 436.1, 12], [562.3, 794.4, 6]], "BEB_cross_section_Å²": {"8 eV": 0.0431, "10 eV": 0.384, "12 eV": 0.877, "15 eV": 1.81, "20 eV": 4.25, "30 eV": 9.5, "50 eV": 14.9, "70 eV": 16.7, "100 eV": 17.3, "200 eV": 15.1, "500 eV": 9.61, "1000 eV": 6.05}, "its_peak": {"eV": 96, "Å²": 17.3}, "BEB_rate_coefficient_for_Maxwellian_electrons_m³_per_s": {"kT = 2 eV": {"value": 4.8e-16, "with_the_methods'_highest_and_lowest_ionisation_energies": [3.1e-16, 4.8e-16]}, "kT = 3 eV": {"value": 3e-15, "with_the_methods'_highest_and_lowest_ionisation_energies": [2.3e-15, 3e-15]}, "kT = 5 eV": {"value": 1.8e-14, "with_the_methods'_highest_and_lowest_ionisation_energies": [1.5e-14, 1.8e-14]}, "kT = 10 eV": {"value": 9.7e-14, "with_the_methods'_highest_and_lowest_ionisation_energies": [9.1e-14, 9.7e-14]}}, "on_G₀W₀'s_levels": {"G₀W₀_levels_[binding_eV,kinetic_eV,electrons,make-up]": [[7.6, 138.1, 2, "56% Co 3d, 20% C 2p"], [8.5, 140.7, 2, "61% Co 3d, 22% C 2p"], [8.8, 104.5, 2, "43% C 2p, 41% Co 3d"], [9.3, 144.9, 2, "67% Co 3d, 25% C 2p"], [9.3, 180.1, 2, "83% Co 3d"], [11.3, 49.4, 2, "71% C 2p"], [13.4, 35.6, 2, "62% C 2p, 31% H 1s"], [13.7, 43.1, 2, "53% C 2p, 27% H 1s"], [14.7, 72.0, 2, "27% C 2s, 26% C 2p"], [14.8, 43.6, 2, "60% C 2p"], [14.9, 65.7, 2, "30% O 2p, 29% C 2p"], [15.8, 54.1, 12, "61% O 2p, 32% C 2p"], [16.3, 53.5, 2, "41% O 2p, 27% C 2p"], [16.7, 35.0, 2, "59% C 2p, 22% H 1s"], [18.8, 69.8, 4, "50% O 2p, 20% C 2s"], [19.0, 42.3, 2, "30% C 2p, 25% C 2s"], [19.2, 55.9, 2, "30% C 2s, 27% O 2p"], [21.9, 39.4, 2, "49% C 2s, 24% C 2p"], [25.5, 40.3, 2, "65% C 2s"], [34.7, 78.8, 6, "58% O 2s"], [68.9, 114.5, 6, "99% Co 3p", "DFT's"], [106.9, 60.3, 2, "95% Co 3s", "DFT's"], [281.6, 435.4, 12, "99% C 1s", "DFT's"], [525.2, 793.7, 6, "100% O 1s", "DFT's"]], "BEB_cross_section_Å²": {"8 eV": 0.027, "10 eV": 0.442, "12 eV": 1.12, "15 eV": 2.38, "20 eV": 6.02, "30 eV": 12.3, "50 eV": 18.3, "70 eV": 20.2, "100 eV": 20.7, "200 eV": 17.8, "500 eV": 11.3, "1000 eV": 7.08}, "its_peak": {"eV": 92, "Å²": 20.7}, "BEB_rate_coefficient_for_Maxwellian_electrons_m³_per_s": {"kT = 2 eV": 6e-16, "kT = 3 eV": 4e-15, "kT = 5 eV": 2.4e-14, "kT = 10 eV": 1.3e-13}, "agreement": "Its first level, at 7.64 eV, is 2% above ωB97M-V's vertical ionisation energy. Its peak is 20% above that on Hartree–Fock's levels, and its rate at kT = 3 eV is 31% above theirs."}, "in_ωB97M-V": {"dipole_moment_D": 1.59, "mean_polarisability_Å³": 16.1}, "atoms_in_ωB97X-D3(BJ)_Å": "Co 0.000 0.000 0.000; C -1.633 -1.259 0.120; C -1.528 -0.374 1.221; C -1.556 1.008 0.911; H -1.486 -2.331 0.281; H -2.300 -1.007 -0.710; H -1.228 -0.730 2.211; H -2.218 1.367 0.119; H -1.348 1.736 1.701; C 1.168 1.105 0.773; O 1.885 1.839 1.274; C -0.235 0.603 -1.714; O -0.364 0.981 -2.781; C 1.082 -1.415 -0.088; O 1.742 -2.345 -0.152", "notes_on_the_results": {"doubts": ["The double hybrid lies 1.18 eV outside the other functionals' range for the vertical ionisation energy. Either side may be wrong, as where one determinant describes a species badly.", "In the reference determinant of B2GP-PLYP-D3(BJ), Co(allyl)(CO)3⁺ at the neutral's structure is a mixture of spins (⟨S²⟩ is 1.10, against 0.75 for a pure doublet), which makes B2GP-PLYP-D3(BJ) less sure."]}, "run_times": ["ωB97X-D3(BJ) relaxations of a neutral species, with its vibrations, and its single points in four functionals and with spin–orbit coupling, and its ions at that structure, its Hartree–Fock orbitals and its dipole in small fields, in PySCF (15 atoms): 1,065 s on 8 vCPUs (AMD EPYC).", "ωB97X-D3(BJ) single points of a neutral and its cation, with the neutral's Hartree–Fock orbitals and G0W0 levels, in PySCF (15 atoms): 253 s on 8 vCPUs (AMD EPYC)."]}